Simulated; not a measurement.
{"formula": "Rb2In2Sb3", "space_group": "P2_1/c", "property": "Bader charges", "method": {"name": "r²SCAN+rVV10, with Bader's analysis of the density", "program": "our DFT code", "known_error": "In our tests on over 100 crystals, our DFT code's and VASP's mean charges of an element differed by 0.01 e in the median, and by about 0.3 e at most, in perchlorates, where our DFT code's match a calculation with all the electrons."}, "notes": ["Sites are numbered by element in the order of the structure's list, and are given only where an element's atoms differ by 0.05 e or more.", "A Bader charge is not an oxidation state: in a salt it's usually smaller, and in an alloy it also counts how the atoms share the space.", "Our own script averages the atoms' charges, and gives any maximum of the density on a bond between two like atoms of a non-metal or metalloid to those atoms.", "The values leave out spin–orbit coupling.", "The remaining notes are on the crystal's structure and ground state.", "Without spin–orbit coupling, a narrow gap in r²SCAN+rVV10 of a compound of Sb, Te, Hg or Tl can be too wide as well as too narrow."], "values": {"mean_charges_e": {"Rb": 0.75, "In": 0.43, "Sb": -0.79}, "charges_of_unlike_sites_e": {"In1": 0.4, "In2": 0.46, "In3": 0.45, "In4": 0.42, "Sb1": -0.83, "Sb2": -0.88, "Sb3": -0.66, "Sb4": -0.64, "Sb5": -0.92, "Sb6": -0.81}, "mean_basin_volumes_Å3": {"Rb": 31.1, "In": 26.3, "Sb": 47.0}}, "structure": {"cell": {"a": 15.621, "b": 7.576, "c": 17.319, "beta": 90.65}, "sites": [["Rb", "4e", 0.0566, 0.0526, 0.1007], ["Rb", "4e", 0.1536, 0.5427, 0.0218], ["Rb", "4e", 0.3586, 0.0272, 0.008], ["Rb", "4e", 0.4237, 0.533, 0.1106], ["In", "4e", 0.0933, 0.7377, 0.2599], ["In", "4e", 0.1842, 0.2209, 0.3315], ["In", "4e", 0.3186, 0.7357, 0.3236], ["In", "4e", 0.4071, 0.2123, 0.2706], ["Sb", "4e", 0.0228, 0.0386, 0.3382], ["Sb", "4e", 0.1707, 0.5653, 0.3917], ["Sb", "4e", 0.2481, 0.6658, 0.6749], ["Sb", "4e", 0.2517, 0.2129, 0.1789], ["Sb", "4e", 0.3366, 0.0551, 0.4062], ["Sb", "4e", 0.4749, 0.5374, 0.3288]], "relaxed_in": "r²SCAN+rVV10", "starting_structure": "a measured one from the Crystallography Open Database"}, "ground_state": {"method": "r²SCAN+rVV10", "program": "our DFT code", "energy_above_hull_meV_per_atom": 0, "magnetic_order": "none"}, "run_times": {"this_property": ["Our DFT code, r²SCAN+rVV10 single point with Bader charges (56 atoms, 24 k-points): 3.0 min on 16 vCPUs (Intel Xeon)."]}}